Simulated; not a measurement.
{"property": "core-level binding energies and their shifts (XPS)", "surface": "bare GaAs(110)", "species": "AlEt3 (triethylaluminium), adsorbed whole. 1 of its C is bonded to 1 Ga of the surface; its Al is bonded to 1 As of the surface.", "structure_from": "r²SCAN+rVV10 in our DFT code relaxed it, after a search with a learned potential. It's the lowest structure found in which the adsorbate stays whole, and its reactions, which may lead lower, weren't searched for. In that functional it lies at -1.60 eV from the clean slab and the free adsorbate.", "series": ["Core levels after adsorption of compounds of Al on bare GaAs(110), changing the ligands", "Core levels after adsorption of AlEt3 on the bare (110) faces of zinc-blende semiconductors, changing the compound"], "slab": "The slab was cut from the bulk crystal, with 5 atomic layers and a bare, relaxed back. The lowest 2 are held. Here its cell has 30 Ga, 30 As, Al, 6 C and 15 H in all, on 1.35 nm², which makes 0.74 of the added species per nm².", "definition": "A binding energy is the energy that takes one electron out of that atom's core shell, with the other electrons relaxed and the nuclei held, as in the main line of an X-ray photoelectron spectrum (XPS). It counts from the clean face's vacuum level, with the substrate's own lines held where they are on the clean face, as spectra are aligned in practice. A measured spectrum counts from the sample's Fermi level, and so lies several eV lower, so it's the distances between the lines here, the substrate's included, that compare with one. A shift is this line less the other, so that a positive one is a higher binding energy. Its initial-state part is the change in the depth of the shell's Kohn–Sham level without a hole, and its final-state part is the rest, which is negative where the hole is better screened. Satellites, multiplets and vibrations are left out.", "method": "Plane-wave PAW DFT in VASP 6.6.1, in r²SCAN, HSE06 and PBEsol, all on that one structure, with a cutoff of 450 eV, real-space projectors, Gaussian smearing of 0.05 eV, a shifted 2×2 mesh, and the Coulomb kernel cut off across the vacuum. The PAW files are Ga_d, As_GW, Al_GW, C and H. Each energy is the difference of two self-consistent total energies, with and without the hole (ΔSCF). The hole is spherical and has no spin, and the rest of the core is frozen. The runs have no spin. The electron leaves the slab. Our own classical correction turns the thin slab, with a hole in every cell, into a thick solid with one hole. It treats the hole as a charge in a layered dielectric (after Komsa and Pasquarello, Phys. Rev. Lett. 110, 095505, 2013), whose permittivity is the slab's own answer to a field in r²SCAN. With a hole the bands' fillings are held, with few or no empty bands, so VASP's warnings of too few bands and of their order are expected. The energy is minimised until a step gains under 3 meV, or for at most 16 steps (twice, if those still gain over 30), in PBEsol from the ground state's orbitals, and then in each other functional from the last one's. That aims at the state which grows out of the ground state, though where the hole pulls an empty level down, electrons can drift into it. HSE06 took one point of that mesh, plus r²SCAN's change from there to the whole mesh. Charges are Bader's, from critic2, and count the hole's own. They're only a rough guide to a shift, since a hole makes its atom's basin swell, and the border between two atoms of one element moves easily. So a species' gain of Bader electrons overstates what the hole draws from the slab, most of all where its atom is bonded to the surface. A bond here is a distance within about 0.4 Å of the sum of two covalent radii.", "scale": "The calculation gives only differences, so each functional is made to match one measured line of each element, which no shift depends on: Al 2p3/2 at 72.7 eV from the Fermi level in aluminium (as given by Preobrajenski et al., 2021), with HSE06 made to match r²SCAN on AlCl3 gas instead; C 1s at 290.84 eV in CH4 gas (as given by Wang and Chong, 2025); Ga 2p3/2 at 1116.4 eV from the Fermi level in gallium (as given by the X-Ray Data Booklet), with HSE06 made to match r²SCAN on GaMe3 gas instead; As 3d5/2 at 41.7 eV from the Fermi level in arsenic (as given by the X-Ray Data Booklet), with HSE06 made to match r²SCAN on AsH3 gas instead. ", "known_errors": "Our lab check was on bare and ended faces of Si, Ge, diamond and SiC, small organic molecules on Si and Ge, and bare III–V faces. r²SCAN missed 31 measured shifts between two lines of one element in one sample by 0.12 eV on average, or 25% of their mean size (HSE06 by 0.12 eV and PBEsol by 0.14 eV), and by 0.6 at most, and had the right sign in 24 of the 25 of 0.2 eV or more. It missed 6 distances between lines of unlike elements by 0.17 eV on average, or 0.06% (HSE06 by 0.16 eV and PBEsol by 0.24 eV), and by 0.3 at most. In a change of those from one species or surface to another it missed by 0.23 eV, or 25% of the changes' mean size. That met our own marks. It had no case like this one, with such a species on this sort of substrate, so these values' errors may be larger. The scale of Al, Ga and As is set in a metallic crystal, and carries over to other materials less well. On such scales r²SCAN's binding energies of gases were off from measurements by -0.1 to +0.1 eV for Sn, -1.2 to -0.3 eV for Ti, -1.1 to -0.3 eV for Cr, +0.3 to +0.4 eV for Fe and +0.2 to +0.9 eV for Co (at most 0.3%), and no other element was tested. A distance between such a line and another element's has that error too, and shifts between like compounds should be surer. On the molecules by which we chose the PAW files, r²SCAN's shifts differed on average from those of all-electron PySCF, whose whole core relaxes, by 0.15 eV for Al (6%; 6 molecules; 0.09 eV in the final-state part alone), 0.05 eV for C (1%; 10 molecules; 0.03 eV in the final-state part alone), 0.04 eV for Ga (2%; 4 molecules; 0.29 eV in the final-state part alone) and 0.07 eV for As (3%; 3 molecules; 0.03 eV in the final-state part alone). In tests on a few insulators and semiconductors, a line moved by 0.03 eV on average and 0.16 at most with the holes twice as far apart, at the same coverage (21 holes, in PBEsol); by 0.03 eV on average and 0.10 at most with a thicker slab (9 holes, in PBEsol); by 0.01 eV on average and 0.08 at most with a finer k-mesh (15 holes, in PBEsol); by 0.03 eV on average and 0.13 at most with a cutoff of 600 eV and exact projectors (9 holes, in r²SCAN). Between our thin slabs of one compound, the distance of the substrate's own lines from each other varies by up to about 0.4 eV (0.7 in SrTiO₃). No shift of a surface species from a free molecule was checked against measurements, and such a one also has the error of the face's vacuum level. The lines are for this coverage, and include the field of the species in the other cells. In three PBEsol tests outside metals, a quarter of the coverage moved a line by 0.14 to 0.37 eV, or 14 to 27% of the species' change to the vacuum level. A line also depends on its structure: bonds 0.02 Å shorter moved one molecule's Hf 4f by 0.22 eV.", "doubts_on_the_structure": ["It counts as whole, but has 1 Al–C bond stretched by over 18%, and so has gone part of the way to a reaction."], "substrate": {"about": "Its own lines are of a hole on one atom near the clean slab's middle, which is only 4 Å under its outermost atoms, moved by their initial-state shifts to the mean of that element's atoms there.", "binding_energy_eV": {"Ga 2p3/2": {"r²SCAN": 1121.82, "HSE06": 1121.84, "PBEsol": 1121.66}, "As 3d5/2": {"r²SCAN": 45.7, "HSE06": 45.74, "PBEsol": 45.76}}, "electronic_permittivity_in_the_slab's_middle_in_r²SCAN": 11.7, "change_of_the_vacuum_level_from_the_clean_face's_in_r²SCAN_eV": -0.45}, "lines": [{"line": "Al 2p3/2", "atom": "Al1", "which_is": "Al in AlEt3, bonded to 3 C, and to As of the surface", "atoms_like_it_with_itself": 1, "bond_lengths_ang": {"C": [1.97, 1.97, 2.32], "surface As": [2.52]}, "height_over_the_clean_face's_outermost_heavy_atom_ang": 2.0, "binding_energy_eV": {"r²SCAN": 78.11, "HSE06": 78.08, "PBEsol": 77.99}, "shifts": [{"from": "free AlEt3's Al bonded to 3 C", "eV": {"r²SCAN": -0.79, "HSE06": -0.8, "PBEsol": -0.89}, "initial-state_part_in_r²SCAN_eV": 1.37, "final-state_part_in_r²SCAN_eV": -2.16}], "in_r²SCAN": {"bader_charge_without_and_with_the_hole_e": [2.2, 1.88], "species'_gain_of_bader_electrons_with_the_hole": 0.64, "correction_for_the_hole's_images_already_included_eV": 2.45}}, {"line": "C 1s", "atom": "C2", "which_is": "C in AlEt3, bonded to 2 H, C and Al, and to Ga of the surface", "atoms_like_it_with_itself": 1, "bond_lengths_ang": {"H": [1.1, 1.1], "C": [1.53], "Al": [2.32], "surface Ga": [2.07]}, "height_over_the_clean_face's_outermost_heavy_atom_ang": 1.3, "binding_energy_eV": {"r²SCAN": 289.08, "HSE06": 289.08, "PBEsol": 289.13}, "shifts": [{"from": "free AlEt3's C bonded to 2 H, C and Al", "eV": {"r²SCAN": -0.28, "HSE06": -0.32, "PBEsol": -0.34}, "initial-state_part_in_r²SCAN_eV": 1.91, "final-state_part_in_r²SCAN_eV": -2.19}], "in_r²SCAN": {"bader_charge_without_and_with_the_hole_e": [-0.53, -1.33], "species'_gain_of_bader_electrons_with_the_hole": 0.37, "correction_for_the_hole's_images_already_included_eV": 2.4}}, {"line": "C 1s", "atom": "C3", "which_is": "C in AlEt3, bonded to 2 H, C and Al", "atoms_like_it_with_itself": 2, "bond_lengths_ang": {"H": [1.1, 1.1], "C": [1.53], "Al": [1.97]}, "height_over_the_clean_face's_outermost_heavy_atom_ang": 3.1, "binding_energy_eV": {"r²SCAN": 288.52, "HSE06": 288.55, "PBEsol": 288.61}, "shifts": [{"from": "free AlEt3's C bonded to 2 H, C and Al", "eV": {"r²SCAN": -0.84, "HSE06": -0.85, "PBEsol": -0.86}, "initial-state_part_in_r²SCAN_eV": 0.67, "final-state_part_in_r²SCAN_eV": -1.51}], "in_r²SCAN": {"bader_charge_without_and_with_the_hole_e": [-0.66, -1.33], "species'_gain_of_bader_electrons_with_the_hole": 0.19, "correction_for_the_hole's_images_already_included_eV": 2.7}}, {"line": "C 1s", "atom": "C4", "which_is": "C in AlEt3, bonded to 3 H and C", "atoms_like_it_with_itself": 2, "bond_lengths_ang": {"H": [1.09, 1.09, 1.1], "C": [1.53]}, "height_over_the_clean_face's_outermost_heavy_atom_ang": 2.9, "binding_energy_eV": {"r²SCAN": 289.55, "HSE06": 289.56, "PBEsol": 289.51}, "shifts": [{"from": "free AlEt3's C bonded to 3 H and C", "eV": {"r²SCAN": -0.8, "HSE06": -0.79, "PBEsol": -0.86}, "initial-state_part_in_r²SCAN_eV": 0.77, "final-state_part_in_r²SCAN_eV": -1.57}], "in_r²SCAN": {"bader_charge_without_and_with_the_hole_e": [0.09, -1.06], "species'_gain_of_bader_electrons_with_the_hole": 0.14, "range_of_the_like_atoms'_initial-state_shifts_from_this_one_eV": [0.0, 0.11], "correction_for_the_hole's_images_already_included_eV": 2.68}}, {"line": "C 1s", "atom": "C5", "which_is": "C in AlEt3, bonded to 3 H and C", "atoms_like_it_with_itself": 1, "bond_lengths_ang": {"H": [1.09, 1.09, 1.1], "C": [1.53]}, "height_over_the_clean_face's_outermost_heavy_atom_ang": 2.7, "binding_energy_eV": {"r²SCAN": 289.97, "HSE06": 289.94, "PBEsol": 289.91}, "shifts": [{"from": "free AlEt3's C bonded to 3 H and C", "eV": {"r²SCAN": -0.38, "HSE06": -0.42, "PBEsol": -0.46}, "initial-state_part_in_r²SCAN_eV": 1.23, "final-state_part_in_r²SCAN_eV": -1.61}], "in_r²SCAN": {"bader_charge_without_and_with_the_hole_e": [0.05, -1.11], "species'_gain_of_bader_electrons_with_the_hole": 0.21, "correction_for_the_hole's_images_already_included_eV": 2.62}}, {"line": "Ga 2p3/2", "atom": "Ga6", "which_is": "surface Ga bonded to 3 As, and to C of the species", "atoms_like_it_with_itself": 1, "bond_lengths_ang": {"As": [2.47, 2.47, 2.48], "species C": [2.07]}, "height_over_the_clean_face's_outermost_heavy_atom_ang": -0.2, "binding_energy_eV": {"r²SCAN": 1121.4, "HSE06": 1121.4, "PBEsol": 1121.27}, "shifts": [{"from": "the substrate's own line", "eV": {"r²SCAN": -0.42, "HSE06": -0.43, "PBEsol": -0.39}, "initial-state_part_in_r²SCAN_eV": -0.64, "final-state_part_in_r²SCAN_eV": 0.22}], "in_r²SCAN": {"bader_charge_without_and_with_the_hole_e": [0.83, 0.79], "correction_for_the_hole's_images_already_included_eV": 2.22}}, {"line": "As 3d5/2", "atom": "As7", "which_is": "surface As bonded to 3 Ga, and to Al of the species", "atoms_like_it_with_itself": 1, "bond_lengths_ang": {"Ga": [2.43, 2.44, 2.5], "species Al": [2.52]}, "height_over_the_clean_face's_outermost_heavy_atom_ang": -0.2, "binding_energy_eV": {"r²SCAN": 45.92, "HSE06": 45.98, "PBEsol": 45.96}, "shifts": [{"from": "the substrate's own line", "eV": {"r²SCAN": 0.22, "HSE06": 0.24, "PBEsol": 0.2}, "initial-state_part_in_r²SCAN_eV": 0.05, "final-state_part_in_r²SCAN_eV": 0.17}], "in_r²SCAN": {"bader_charge_without_and_with_the_hole_e": [-1.01, -0.96], "correction_for_the_hole's_images_already_included_eV": 2.2}}], "agreement_of_the_functionals": {"shifts_whose_sign_they_agree_on": 7, "shifts_whose_sign_they_disagree_on": 0, "their_mean_span": "0.06 eV, or 11% of the shifts' mean size"}, "clean_face's_top_atoms'_binding_energies_in_r²SCAN_eV": ["As bonded to 3 Ga, 0.0 Å deep: 45.49", "Ga bonded to 3 As, 0.7 Å deep: 1122.11"], "structure": {"about": "In Å, with z along the outward normal. The atoms with lines are numbered, and the rest of the species and the slab's nearest atoms follow.", "cell_ang": [[11.98, 0.0, 0.0], [0.0, 11.295, 0.0], [0.0, 0.0, 23.0]], "atoms": ["Al1 0.00 0.00 0.00", "C2 -1.15 1.89 -0.70", "C3 -1.26 -1.08 1.06", "C4 -1.16 -2.60 0.86", "C5 -1.33 2.50 0.69", "Ga6 -1.52 3.23 -2.23", "As7 0.40 -1.12 -2.22", "H -2.37 2.80 0.82", "H -1.08 1.84 1.52", "H -0.72 3.40 0.78", "H -0.11 1.76 -1.03", "H -1.81 1.05 -0.94", "H -0.14 -2.97 0.97", "H -1.78 -3.16 1.56", "H -1.49 -2.90 -0.14", "H -2.29 -0.76 0.90", "H -1.04 -0.85 2.11", "C 2.43 1.78 0.06", "C 1.69 0.64 0.77", "H 2.63 1.51 -0.98", "H 1.85 2.70 0.08", "H 3.40 2.00 0.51", "H 1.51 0.92 1.82", "H 2.35 -0.24 0.83", "Ga -1.70 -2.25 -2.70", "Ga 2.53 -2.23 -2.68", "As -1.58 1.74 -4.20", "As -3.53 4.66 -1.94", "As 0.42 4.75 -2.00", "Ga 0.39 0.34 -4.25", "Ga 2.41 3.55 -2.61", "As -3.60 -0.97 -2.01", "As 4.44 -0.96 -1.97", "As 2.42 1.70 -4.20"]}, "run_times": ["the ground state of a slab in VASP, in PBEsol and then r²SCAN, with its answer to a field (82 atoms): 1,187 s on 16 vCPUs (AMD EPYC).", "the ground state of a slab in VASP, in PBEsol and then r²SCAN and then HSE06 (82 atoms): 1,027 s on 16 vCPUs (Intel Xeon).", "a core hole of a slab in VASP, in PBEsol and then r²SCAN, 7 runs (82 atoms): 371 to 595 s each on 16 vCPUs (AMD EPYC, Intel Xeon).", "a core hole of a slab in VASP, in PBEsol and then r²SCAN and then HSE06, 7 runs (82 atoms): 632 to 936 s each on 16 vCPUs (AMD EPYC, Intel Xeon)."]}